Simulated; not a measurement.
{"formula": "Y4GeTe4", "space_group": "C2/m", "property": "point defect", "of": {"defect": "Zr on Y's site", "site": ["Y", "4i", 0.4102, 0, 0.0944]}, "method": {"name": "r²SCAN+rVV10 supercell at one k-point, searched from several starting structures in PBEsol, corrected for its size, and set against HSE06's band edges", "program": "VASP 6.6.1, with our DFT code for the band edges and the permittivity, and pydefect 0.10.1 for the correction", "known_error": "Twenty donors' levels were 0.15 eV from measured ones on average, but the seven deeper than 0.1 eV were 0.4 off and the worst 1.4; formation energies were 0.5 eV off for Schottky and Frenkel pairs, nearly all in halides, and a like calculation of neutral oxygen vacancies was 0.8 eV off; those tests had no host whose gap r²SCAN closes."}, "caution": "Some of these results are doubtful; see the notes after them.", "structure": {"cell": {"a": 14.326, "b": 4.29, "c": 10.53, "beta": 120.02}, "sites": [["Y", "4i", 0.1922, 0, 0.2917], ["Y", "4i", 0.4102, 0, 0.0944], ["Ge", "2a", 0, 0, 0], ["Te", "4i", 0.1945, 0, 0.7979], ["Te", "4i", 0.3987, 0, 0.5952]], "relaxed_in": "r²SCAN+rVV10", "starting_structure": "a guess, made by putting other elements into another crystal's structure, and relaxing or resizing it with learned potentials"}, "values": {"host_band_gap_eV": 0.17, "stable_charges": [1, 0], "transition_levels": [{"charges": "+1/0", "above_valence_band_eV": 0.17, "below_conduction_band_eV": 0.01, "kind": "shallow donor"}], "formation_energy_with_fermi_level_at_valence_band_top_eV": {"+1": 0.55, "0": 0.72}, "formation_energy_with_fermi_level_in_mid_gap_eV": 0.64, "growth_for_these_energies": {"favours_the_defect": "most", "chemical_potentials_from_elements_at_0_K_eV": {"Zr": -1.31, "Y": -1.86}, "in_equilibrium_with": ["solid Y₂Te₃ from the Materials Project", "solid Zr₅Ge₄ from the Materials Project", "solid Y₅GeTe₅ from Alexandria"]}}, "ground_state": {"method": "r²SCAN+rVV10", "program": "our DFT code", "energy_above_hull_meV_per_atom": 0, "magnetic_order": "none"}, "notes_on_the_results": {"notes": ["Charges from +1 to −1 were calculated, in a supercell of 54 atoms whose images lie 11.3 Å apart. There, at one mean-value k-point, away from Γ, VASP relaxed eleven defect structures with PBEsol, and then, with r²SCAN+rVV10, the best at each charge that the defect held. A relaxation stops, often at its first step in the second functional, once it is predicted to gain under 4 meV more in the first or 8 meV in the second, and that gain is counted. One that runs out of steps may have up to 50 meV left. The size correction (after Kumagai and Oba) uses a static permittivity of 17 to 24 by axis, from our DFT code's perturbation theory with r²SCAN. That functional gives this crystal next to no gap, so the permittivity is a rough one, from a coarse k-mesh that avoids the points of high symmetry. Of two sites it is on the one that is lowest at a charge of +1, by 0.15 eV in PBEsol. Its other charges were started only there, and on another site its levels may differ.", "Aligned by the mean electrostatic potential, HSE06's valence-band top lies 0.13 eV below r²SCAN+rVV10's, and its conduction-band bottom 0.05 eV above r²SCAN+rVV10's, whose gap is 0.00 eV with the supercell's settings. Since its bands meet or nearly do, r²SCAN+rVV10's edges needn't be the same states as HSE06's, so whatever rests on them is rough. Spin–orbit coupling is left out, and may narrow that gap by up to a few tenths of an eV. Unless it is said below, a deep level stays put while those edges move, so its depth changes by that edge's shift.", "The level (+1/0) is shallow: no deeper state of its electron was found by a search that began in PBEsol, and a hydrogen-like model with a calculated band mass of 0.25 free-electron masses binds it by under 0.01 eV.", "At a charge of +1, it has 2 Ge at 2.70 Å and 4 Te at 2.92 to 3.19 Å, where Y had 2 Ge at 2.92 Å and 4 Te at 3.04 to 3.14 Å.", "Where Zr has a partly filled d or f shell, its levels are less sure, since r²SCAN misplaces such a shell. At a charge of −1 the extra electrons spread widely from each of the search's usual starting structures that settled in PBEsol, whose conduction band lies too low. So four distorted starting structures were relaxed again at a k-point where that band lies 0.29 eV higher. None gave a settled structure with those electrons localised in the gap. A DX centre isn't ruled out.", "With so narrow a gap in r²SCAN the bands are far from parabolic, so the band mass is rough, and so is a shallow level's depth. Only the nearest neighbours are listed, so longer bonds may be left out.", "The remaining notes are on the crystal's structure and ground state.", "The ground state's bands, in r²SCAN+rVV10, touch or overlap only slightly, and that functional can close a real gap."]}, "run_times": {"this_property": ["Our DFT code, r²SCAN single point (9 atoms, 36 k-points): 16 s on 4 vCPUs (Intel Xeon).", "Our DFT code, r²SCAN single point (9 atoms, 300 k-points): 16 s on 16 vCPUs (Intel Xeon).", "Our DFT code, r²SCAN single point with band energies, 2 runs (9 atoms, 180 k-points): 9 s (bands at 27 k-points) and 21 s (bands at 233 k-points) on 16 vCPUs.", "Our DFT code, r²SCAN single point with band energies (9 atoms, 81 k-points, bands at 4 k-points): 22 s on 4 vCPUs (Intel Xeon).", "Our DFT code, HSE06 single point with band energies, 2 runs (9 atoms, 81 k-points, bands at 5 k-points): 3.5 to 4.8 min each on 16 vCPUs.", "Our DFT code, r²SCAN DFPT permittivity and Born charges with their ground state (9 atoms, 30 k-points): 2.5 min on 16 vCPUs (Intel Xeon).", "Our DFT code, r²SCAN DFPT Γ-point phonons with their ground state (9 atoms, 30 k-points): 4.7 min on 16 vCPUs (AMD EPYC).", "pydefect, finite-size charge corrections, 10 runs: 2 to 3 s each on 4 vCPUs, summing to 21 s.", "Its runs, timed or not, include those on the perfect crystal, and any on an element, but not those behind its hull of competing phases."]}}